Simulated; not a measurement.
{"title": "A matched pair for the selective deposition of Ru: Ru(EtCp)₂, with HexSH as the inhibitor, on Ru(0001) and on SiOCH", "precursor": "Ru(EtCp)₂ [bis(ethylcyclopentadienyl)ruthenium]", "inhibitor": "HexSH [hexanethiol]", "co-reactant": "H₂ [hydrogen]", "series": ["Selective deposition: Ru(EtCp)₂ [bis(ethylcyclopentadienyl)ruthenium], after each inhibitor, on two surfaces. The first is bare Ru(0001), and the second is methylated amorphous SiO₂ (a model of SiOCH), with 2.8 Si–CH₃ and 1.4 OH per nm²"], "method": "Plane-wave PAW DFT, on periodic slabs. Learned potentials quenched any glass and proposed the poses and paths, and r²SCAN+rVV10 refined the lowest, so it gives the structures, bond lengths and charges. The other functionals' energies are single points on those structures, with hybrids only where the slab has a gap. A lower pose or path may exist, and only a few sorts of first reaction were searched. On a layer those were up to three sorts at what is left of the surface, and one attack on the inhibitor.", "known_errors": "Such calculations failed our test of whether they predict a measured selectivity. A kinetic rule, which we fixed beforehand, turned their energies into a call of growth on one surface, on the other, or with no selectivity. It was right for 22 of 50 published cases (44%), where always saying “no selectivity” is right for 25. Of the 25 selective cases it got 6 and had 3 backwards, and it called 9 of the other 25 selective. Where all the functionals agreed it was right for 19 of 38. On 24 further cases it got 11, as does that same guess. This tests the slabs, the energies and that rule together, and says nothing of any one energy's accuracy. The simpler comparisons of rates that are given here weren't tested themselves, and neither they nor the methods' agreement should be read as a forecast of whether or where a film grows. Each surface is one small, ideal patch, which is taken to stay as it is. A rate is that of the most reactive site that was found, however scarce, so a face with few such sites can seem as reactive as one with many. Steps, grain boundaries, dirt, later reactions, the precursor's decomposition in the gas and the growth of nuclei are left out, so a ratio of first steps' rates isn't a film's selectivity. This method's transition states missed our check against measurements: r²SCAN+rVV10 put 18 of 19, mostly of small molecules on silicon and metals, lower against the gas than experiments do, and was off by 0.38 eV on average (76% of their mean size, or 3.7 decades in a rate at 250 °C), and rev-vdW-DF2 by 0.30 eV (59%). A second check judged r²SCAN+rVV10's mean errors by pass marks that we fixed beforehand. Its measurements are mostly of small molecules, and its desorptions mostly of weakly bound ones, near 200 K. The 55 free-energy barriers to desorption from metals were 22% off, mostly too high, which passes, but is no better than guessing one value for all (rev-vdW-DF2 was 30% off, mostly too low, and misses). Without Au and Ag r²SCAN+rVV10's error is 32%, which would miss. The 31 on bare oxides and graphite were 18% off, which passes (rev-vdW-DF2 was 29% off, and misses). The 20 prefactors of desorption were 1.5 decades off, mostly too high, which only just passes, but is no better than guessing one value for all. The 16 free-energy barriers to a first reaction on metals were 26% off, mostly too low, which misses (rev-vdW-DF2 was 26% off, mostly too low, and misses). The 14 free-energy barriers to a layer's decomposition on metals were 51% off, mostly too high, which misses, and is no better than guessing one value for all (rev-vdW-DF2 was 50% off, and misses). The worst was four times too high, in a perfect layer that left its fragments no free site, and 3 more layers gave no value. The 10 chances that a precursor reacts at a collision were 4.2 decades off, too high in 8, which misses, and is no better than guessing one value for all (rev-vdW-DF2 was 4.0 decades off, too high in 8, and misses). About half of those references are our estimates from the dose that saturates a face, whereas the calculation is for its best site. The 12 chances that H₂ or CH₄ reacts at a collision with a metal were 1.6 decades off, too high in 12, which passes (rev-vdW-DF2 was 1.0 decades off, too high in 10, and passes). The 43 full layers' densities were 27% off, which misses. On metals the outcome was right for 42 of 43 molecules that react on heating, and 18 of 27 that leave whole, which misses. Another 5 of its slowest cases hadn't ended. No rate was checked for a precursor of Mo, Ru or Hf, on a native oxide, or for any precursor on a layer. The SiOCH slab may not be in its lowest form. ", "definitions": "Energies are electronic ones, in eV, with no zero-point term. A binding energy, a top and a reaction energy count from the surface and the molecule apart, and are negative where they lie lower. A reaction's top is its highest saddle, or what stands in for one, and its products may lie higher still. Its barrier is that top above the whole molecule's bound state, as it's given. No barrier was searched between that state and the gas or a path's start, so the desorption barrier is taken as the binding's size. A reaction's values are those of the site where its path was followed, and its product may lie lower at another. A table of the fastest reaction's rates takes each method's own fastest at each temperature. But on a layer each reaction's way in from the gas was followed too, and gives the top where it's the harder step. A layer's loss counts from the intact layer, with any co-reactant apart. It's that of one of the better-held molecules, so a weaker one may go sooner, and the last ones later. A method that has no value for it is given r²SCAN+rVV10's in the fates. Those and the uptakes are a freshly dosed layer's, before any co-reactant. A star marks what is bound to the surface, and ·H a molecule or ligand that has taken up a hydrogen.", "rates": {"about": "Rates are by transition-state theory, from each named method's energies on r²SCAN+rVV10's structures, with a value for each temperature. The spread is the range of the methods' logarithms. rev-vdW-DF2 and optB88-vdW are close kin, so their agreement shows little. Gases are ideal, with their translation, rigid rotation, symmetry number and spin. Calculated vibrations are r²SCAN+rVV10's harmonic ones, of the whole molecule and of the surface's light atoms that it engages. A small imaginary one counts as real, and any under 50 cm⁻¹ is raised to that. Estimated vibrations come from a rule of ours, which turns a gas's rigid motions into soft vibrations and is fitted to calculated ones, so their prefactors are only typical ones. On 919 calculated states, most of them outside that fit, it misses the free energy's thermal part by 12% on average (about 13-fold in a rate at 280 °C), and by far more with bulky ligands, so it's shifted to match a like calculated state where there is one. For a bulky precursor that is bonded or reacting on an insulator's layer, that shift instead comes from fits of ours to how tightly its structure is held, made on about 4,000 calculated states. With each face left out in turn, they miss those states' thermal part by 5% on average (about threefold in a rate at 250 °C). They're less sure in the most crowded states, and at a top that is no saddle. On a conductor's layer the same fits are used, and are less sure, since they were made on insulators. They're corrected there by half of their mean miss on the clean face, for that precursor or else for others. Every site is taken to cover 0.2 nm², to match the calculated one, to ignore its neighbours and to trap each molecule that strikes it while it's empty. Desorption follows from that by detailed balance. “At once” marks a constant over kT/h, about 10¹³ s⁻¹, where this theory fails and no spread is given. A reaction's rate is how fast an unreacted site is converted for good, if that were its only reaction. A product can fall back until its by-product leaves, or until a further step uses it up, which is assumed to take a second. Only the time that a site spends unreacted is counted, so a rate can exceed that step's. A reaction with no barrier, whose product lies below the bound molecule, is taken straight from the gas, with no wait as that molecule, so its rate is an upper limit. A layer's group that leaves as a molecule counts as lost only once it's in the gas. An H atom that splits off an arriving molecule on a metal is assumed not to return. The rate includes the wait for a molecule, so it can't exceed the collisions, and methods that all reach that limit may still differ on the barrier. Tunnelling, other conformers and a weakly bound molecule's free gliding are left out, so the spread isn't the whole error. These are single steps on an ideal face, and not rates of growth.", "celsius": [150, 250, 350], "pressures_Pa": {"precursor": 10, "inhibitor": 100, "co-reactant": 100}}, "surfaces": {"Ru(0001)": {"is": "bare Ru(0001)", "work_function_eV": {"r²SCAN+rVV10": 5.15}}, "SiOCH": {"is": "methylated amorphous SiO₂ (a model of SiOCH), with 2.8 Si–CH₃ and 1.4 OH per nm²", "note": "This is one patch of 1.5 nm² of one glass, whose sites differ from each other and from other patches'. It has strained small rings, and hollows about 5 Å deep. Its methyls are all on top, where a real low-k film also has them inside, and often pores.", "slab's_band_edges_from_the_vacuum_eV": {"r²SCAN+rVV10": {"highest_filled": -7.73, "lowest_empty": -1.43}, "HSE06-D3(BJ)": {"highest_filled": -8.57, "lowest_empty": -1.24}}}}, "precursor_on_the_clean_surfaces": {"Ru(0001)": {"cell": "1.01 nm², 64 atoms before the gas, 3×3 k-points and 510 eV", "doubts": ["Some of these results are doubtful; see the notes after them."], "whole_molecule": {"held_by": "3 bonds between its Ru and the face's Ru and 5 bonds between its C and the face's Ru", "shortest_distances_Å": {"its Ru to the face's Ru": 2.56, "its C to the face's Ru": 2.14}, "its_most_stretched_bond": "Ru–C, by 114%", "bader_charge_of_the_bound_molecule_e": -0.38, "binding_energy_eV": {"r²SCAN+rVV10": -3.15, "rev-vdW-DF2": -2.7, "optB88-vdW": -2.62, "spread": "0.53 eV (17%)"}, "vibrations": "calculated", "desorption": {"log10_prefactor_per_second_at_250_C": 18.1, "log10_rate_constant_per_second": {"r²SCAN+rVV10": [-20.3, -13.0, -8.0], "rev-vdW-DF2": [-15.0, -8.6, -4.3], "optB88-vdW": [-14.0, -7.9, -3.7], "spread": [6.3, 5.1, 4.3]}}}, "fastest_reaction_by_r²SCAN+rVV10_at_250_C": {"equation": "Ru(EtCp)₂ → C₁₄H₁₇Ru* + H*, by C–H scission", "doubts": ["Its top is the highest structure on the lowest way through all that DFT's search calculated, and may be no true saddle.", "Some of these results are doubtful; see the notes after them."], "sort": "scission of one of its C–H bonds", "lengths_at_its_top_Å": {"C–H, parting": 1.44}, "bader_charge_of_the_gas's_atoms_at_its_end_e": -0.59, "reaction_energy_eV": {"r²SCAN+rVV10": -3.94, "rev-vdW-DF2": -3.44, "optB88-vdW": -3.31, "spread": "0.63 eV (16%)"}, "vibrations": "calculated", "log10_prefactor_per_second_at_250_C": 13.0, "notes_on_the_results": {"doubts": ["An approximate top stands in for its transition state, so its rate is rough.", "On its path the molecule comes near its periodic image, so the values include that contact."]}}, "other_reactions": [{"equation": "Ru(EtCp)₂ → Ru(EtCp)* + EtCp*", "no_result": "DFT followed it, but its top, its product or its rate was unsound, so its values are left out. As calculated it wasn't clearly faster than those that are given, though it might be."}], "notes_on_the_results": {"doubts": ["The bound molecule comes within 2.3 Å of its periodic image, so its energy includes that contact.", "The bound molecule has a bond far longer than in the gas (Ru–C, by 114%), so it's only loosely called whole. Its binding, and the barriers that count from it, are those of a molecule that has already opened or partly come apart."]}}, "SiOCH": {"cell": "1.45 nm², 109 atoms before the gas, 1×1 k-points and 540 eV", "whole_molecule": {"held_by": "no bond or hydrogen bond, going by distances", "shortest_distances_Å": {"its C to the face's H": 2.1}, "bader_charge_of_the_bound_molecule_e": 0.03, "binding_energy_eV": {"r²SCAN+rVV10": -0.84, "rev-vdW-DF2": -0.77, "optB88-vdW": -1.1, "HSE06-D3(BJ)": -0.97, "ωB97M-V": -0.9, "spread": "0.33 eV (39%)"}, "vibrations": "calculated", "desorption": {"log10_prefactor_per_second_at_250_C": 17.3, "log10_rate_constant_per_second": {"r²SCAN+rVV10": [8.6, 10.3, 11.4], "rev-vdW-DF2": [9.3, 10.9, 11.9], "optB88-vdW": [5.5, 7.8, 9.3], "HSE06-D3(BJ)": [7.0, 9.0, 10.3], "ωB97M-V": [7.8, 9.6, 10.8], "spread": [3.8, 3.1, 2.6]}}}, "fastest_reaction_by_r²SCAN+rVV10_at_250_C": {"equation": "O–H* + Ru(EtCp)₂ → O–Ru(EtCp)* + EtCpH", "doubts": ["Some of these results are doubtful; see the notes after them."], "sort": "exchange of its EtCp with the face's O–H", "lengths_at_its_top_Å": {"O–H, parting": 1.24, "H–C, forming": 1.35, "Ru–O, forming": 2.17}, "reaction_energy_with_the_by_product_in_the_gas_eV": {"r²SCAN+rVV10": 1.98, "rev-vdW-DF2": 1.89, "optB88-vdW": 1.57, "HSE06-D3(BJ)": 1.96, "ωB97M-V": 2.02, "spread": "0.45 eV (23%)"}, "desorption_barrier_of_the_by_product_eV": {"r²SCAN+rVV10": 1.73, "rev-vdW-DF2": 1.62, "optB88-vdW": 1.71, "HSE06-D3(BJ)": 1.57, "ωB97M-V": 1.57, "spread": "0.16 eV (9%)"}, "vibrations": "calculated", "log10_prefactor_per_second_at_250_C": 12.2, "notes_on_the_results": {"doubts": ["A stretch of its way has no located saddle, and a higher one may lie there."]}}}}, "inhibitor_on_the_clean_surfaces": {"Ru(0001)": {"cell": "1.01 nm², 64 atoms before the gas, 3×3 k-points and 510 eV", "whole_molecule": {"held_by": "2 bonds between its S and the face's Ru", "shortest_distances_Å": {"its S to the face's Ru": 2.3}, "bader_charge_of_the_bound_molecule_e": -0.03, "binding_energy_eV": {"r²SCAN+rVV10": -2.33, "rev-vdW-DF2": -1.97, "optB88-vdW": -1.95, "spread": "0.38 eV (16%)"}, "vibrations": "calculated", "desorption": {"log10_prefactor_per_second_at_250_C": 18.7, "log10_rate_constant_per_second": {"r²SCAN+rVV10": [-8.6, -3.4, 0.1], "rev-vdW-DF2": [-4.4, 0.0, 3.0], "optB88-vdW": [-4.2, 0.2, 3.2], "spread": [4.4, 3.6, 3.1]}}}, "fastest_reaction_by_r²SCAN+rVV10_at_250_C": {"equation": "HexSH → C₆H₁₃S* + H*", "doubts": ["Some of these results are doubtful; see the notes after them."], "sort": "a reaction in which its S–H bond parts", "bader_charge_of_the_gas's_atoms_at_its_end_e": -0.56, "reaction_energy_eV": {"r²SCAN+rVV10": -3.76, "rev-vdW-DF2": -3.3, "optB88-vdW": -3.22, "spread": "0.54 eV (14%)"}, "vibrations": "calculated", "notes_on_the_results": {"doubts": ["No barrier was found on the path to its product, so its rate is an upper limit."]}}, "other_reactions": [{"equation": "HexSH → C₆H₁₃S* + H*, by S–H scission", "doubts": ["Some of these results are doubtful; see the notes after them."], "r²SCAN+rVV10": {"reaction_energy_eV": -3.78}, "notes_on_the_results": {"doubts": ["Another proposed path, which might be lower, came to nothing in DFT."]}}, {"equation": "HexSH → C₆H₁₃S* + H*, by C–H scission", "doubts": ["Some of these results are doubtful; see the notes after them."], "r²SCAN+rVV10": {"reaction_energy_eV": -2.64}, "notes_on_the_results": {"doubts": ["Another proposed path, which might be lower, came to nothing in DFT.", "Its reaction energy is that of a lower form of the product, to which no way was calculated."]}}]}, "SiOCH": {"cell": "1.45 nm², 109 atoms before the gas, 1×1 k-points and 540 eV", "whole_molecule": {"held_by": "1 hydrogen bond between its S and the face's H", "shortest_distances_Å": {"its S to the face's H": 2.24}, "bader_charge_of_the_bound_molecule_e": 0.05, "binding_energy_eV": {"r²SCAN+rVV10": -0.87, "rev-vdW-DF2": -0.82, "optB88-vdW": -1.12, "HSE06-D3(BJ)": -0.99, "ωB97M-V": -0.92, "spread": "0.30 eV (34%)"}, "vibrations": "calculated", "desorption": {"log10_prefactor_per_second_at_250_C": 17.7, "log10_rate_constant_per_second": {"r²SCAN+rVV10": [8.7, 10.4, 11.6], "rev-vdW-DF2": [9.3, 11.0, 12.0], "optB88-vdW": [5.7, 8.0, 9.5], "HSE06-D3(BJ)": [7.3, 9.3, 10.6], "ωB97M-V": [8.1, 9.9, 11.2], "spread": [3.6, 3.0, 2.5]}}}, "fastest_reaction_by_r²SCAN+rVV10_at_250_C": {"equation": "OH* + HexSH → C₆H₁₃S* + H₂O", "sort": "condensation of its S–H with the face's O–H group", "lengths_at_its_top_Å": {"S–H, parting": 1.77, "Si–O, parting": 1.81, "H–O, forming": 1.11, "Si–S, forming": 2.39}, "reaction_energy_with_the_by_product_in_the_gas_eV": {"r²SCAN+rVV10": 0.29, "rev-vdW-DF2": 0.25, "optB88-vdW": 0.12, "HSE06-D3(BJ)": 0.11, "ωB97M-V": 0.24, "spread": "0.18 eV (62%)"}, "the_same_with_the_product_settled_to_a_lower_form_which_the_rates_do_not_use_eV": {"r²SCAN+rVV10": 0.06, "rev-vdW-DF2": 0.02, "optB88-vdW": -0.19, "HSE06-D3(BJ)": -0.16, "ωB97M-V": -0.03, "spread": "0.25 eV"}, "desorption_barrier_of_the_by_product_eV": {"r²SCAN+rVV10": 0.37, "rev-vdW-DF2": 0.33, "optB88-vdW": 0.4, "HSE06-D3(BJ)": 0.35, "ωB97M-V": 0.34, "spread": "0.07 eV (19%)"}, "vibrations": "calculated", "log10_prefactor_per_second_at_250_C": 11.9}, "other_reactions": [{"equation": "HexSH → C₆H₁₃S* + H*, by S–H scission, opening one of the face's Si–O bonds", "r²SCAN+rVV10": {"reaction_energy_eV": 0.94}, "notes_on_the_results": {"doubts": ["At 250 °C its product mostly falls back."]}}]}}, "inhibitor_layers": {"Ru(0001)": {"form": "a layer of C₆H₁₃S from HexSH, held by S–Ru bonds (HexSH → C₆H₁₃S* + ½ H₂)", "molecules_in_the_cell": 9, "molecules_per_nm2": 5.7, "height_Å": 10.6, "bonds_to_the_face": {"S–Ru": {"for_each_molecule": 2.9, "mean_Å": 2.37}}, "share_of_the_face_hidden_from_above": 0.99, "widest_opening_from_above_Å": 0.4, "widest_opening_with_one_missing_Å": 1.2, "energy_of_adding_the_first_eV": {"r²SCAN+rVV10": -3.2, "rev-vdW-DF2": -2.84, "optB88-vdW": -2.82, "spread": "0.38 eV (12%)"}, "loss_by_heat": {"equation": "C₆H₁₃S* → C₆H₁₃* + S*", "doubts": ["Some of these results are doubtful; see the notes after them."], "reaction_energy_eV": {"r²SCAN+rVV10": 0.09, "rev-vdW-DF2": 0.09, "optB88-vdW": 0.12, "spread": "0.03 eV"}, "vibrations": "calculated and estimated", "log10_rate_of_crossing_its_top_per_molecule_per_second": {"r²SCAN+rVV10": [4.2, 5.9, 7.1], "rev-vdW-DF2": [5.6, 7.0, 8.0], "optB88-vdW": [5.7, 7.2, 8.1], "spread": [1.5, 1.3, 1.0]}, "notes_on_the_results": {"doubts": ["By r²SCAN+rVV10 at 250 °C its product mostly falls back, so its rate of crossing is an upper limit on its decomposing by this path.", "In C₆H₁₃S* → C₆H₁₃* + S* nothing was followed to the gas. Its products were reached by no joined path, and may still lie far above their lowest places. So the molecule may decompose nearly as fast as it crosses that top.", "Its reaction energy is that of a lower form of the product, to which no way was calculated.", "The layer is crowded, in that its weakest molecule gains 0.8 eV less than a lone one in r²SCAN+rVV10. Any one molecule's loss can relieve that, so a fast loss may only thin the layer."]}}, "loss_by_H₂": {"equation": "C₆H₁₃S* + H₂ → HexSH + H*", "doubts": ["Some of these results are doubtful; see the notes after them."], "note": "In r²SCAN+rVV10 its top is crossed far faster than this, and the rate is set by the escape of what leaves.", "reaction_energy_with_the_by_product_adsorbed_eV": {"r²SCAN+rVV10": 0.8, "rev-vdW-DF2": 0.85, "optB88-vdW": 0.88, "spread": "0.08 eV (10%)"}, "reaction_energy_with_the_by_product_in_the_gas_eV": {"r²SCAN+rVV10": 2.2, "rev-vdW-DF2": 2.04, "optB88-vdW": 2.35, "spread": "0.31 eV (14%)"}, "the_same_with_the_product_settled_to_a_lower_form_which_the_rates_do_not_use_eV": {"r²SCAN+rVV10": 2.05, "rev-vdW-DF2": 1.91, "optB88-vdW": 2.22, "spread": "0.31 eV (15%)"}, "vibrations": "calculated", "notes_on_the_results": {"doubts": ["Another proposed path, which might be lower, came to nothing in DFT.", "A stretch of its way has no located saddle, and a higher one may lie there.", "This is of H₂'s binding. No bound state of the whole molecule was found.", "The layer is crowded, in that its weakest molecule gains 0.8 eV less than a lone one in r²SCAN+rVV10. Any one molecule's loss can relieve that, so a fast loss may only thin the layer."]}}}, "SiOCH": {"no_layer": "No layer was built, since by r²SCAN+rVV10 the whole molecule leaves within a second even at 100 °C, and no reaction that was found would leave a lasting product within an hour at 1 kPa and up to 400 °C."}}, "precursor_on_a_full_layer": {"Ru(0001)": {"note": "These take the layer as given, though r²SCAN+rVV10 doesn't show it to stay at 150 or 250 or 350 °C.", "cell": "1.57 nm², with 280 atoms in the slab and its layer, 2×2 k-points and a cutoff of 510 eV", "not_searched": ["The clean face's reaction Ru(EtCp)₂ → Ru(EtCp)* + EtCp* wasn't searched here."], "whole_molecule": {"held_by": "no bond or hydrogen bond, going by distances", "shortest_distances_Å": {"its C to an inhibitor's H": 2.62}, "height_of_its_Ru_above_the_undisturbed_layer's_highest_heavy_atom_Å": 3.9, "bader_charge_of_the_bound_molecule_e": 0.01, "binding_energy_eV": {"r²SCAN+rVV10": -0.41, "rev-vdW-DF2": -0.35, "optB88-vdW": -0.57, "spread": "0.22 eV (54%)"}, "vibrations": "estimated", "desorption": {"log10_rate_constant_per_second": {"r²SCAN+rVV10": ["at once", "at once", "at once"], "rev-vdW-DF2": ["at once", "at once", "at once"], "optB88-vdW": [12.7, "at once", "at once"]}}}}}, "precursor_on_a_layer_with_one_molecule_missing": {"Ru(0001)": {"note": "These take the layer as given, though r²SCAN+rVV10 doesn't show it to stay at 150 or 250 or 350 °C.", "cell": "1.57 nm², with 260 atoms in the slab and its layer, 2×2 k-points and a cutoff of 510 eV", "not_searched": ["The clean face's reaction Ru(EtCp)₂ → Ru(EtCp)* + EtCp* wasn't searched here."], "whole_molecule": {"held_by": "no bond or hydrogen bond, going by distances", "shortest_distances_Å": {"its H to an inhibitor's H": 2.12}, "height_of_its_Ru_above_the_undisturbed_layer's_highest_heavy_atom_Å": 2.2, "bader_charge_of_the_bound_molecule_e": 0.01, "binding_energy_eV": {"r²SCAN+rVV10": -0.65, "rev-vdW-DF2": -0.57, "optB88-vdW": -0.86, "spread": "0.29 eV (45%)"}, "vibrations": "estimated", "desorption": {"log10_rate_constant_per_second": {"r²SCAN+rVV10": [11.9, "at once", "at once"], "rev-vdW-DF2": [12.8, "at once", "at once"], "optB88-vdW": [9.4, 11.1, 12.2], "spread": [3.4, null, null]}}}, "fastest_reaction_by_r²SCAN+rVV10_at_250_C": {"equation": "Ru(EtCp)₂ → C₁₄H₁₇Ru* + H*, by C–H scission", "doubts": ["Some of these results are doubtful; see the notes after them."], "sort": "scission of one of its C–H bonds", "lengths_at_its_top_Å": {"C–H, parting": 1.55}, "reaction_energy_eV": {"r²SCAN+rVV10": 0.21, "rev-vdW-DF2": 0.63, "optB88-vdW": 0.28, "spread": "0.42 eV (200%)"}, "vibrations": "estimated", "log10_prefactor_per_second_at_250_C": 10.5, "notes_on_the_results": {"doubts": ["By r²SCAN+rVV10 at 250 °C its H could return within a second, so its rate holds only if that H is carried off."]}}}}, "comparison": {"about": "These are calculated steps on ideal slabs, and no forecast of whether or where a film grows, even where the methods agree. A rule that we built on such steps called 22 of 50 published cases of selective deposition rightly (44%), where always saying “no selectivity” gets 25. What follows comes from the same states as the rates above. The precursor's uptake is how often an empty site gains it for at least a second. Where the bound molecule stays that long, every collision is assumed to count, less any that a calculated saddle before that state turns back. Otherwise it's the collisions times the chance of its likeliest reaction that leaves its central atom there. It has a range where a product can fall back or carry that atom off, or where the whole molecule, if it ignored its neighbours, would fill most sites but leaves within a second, as the further step that uses that state up takes a second or no time. Where r²SCAN+rVV10 has a by-product leave within that second, its calculated exit is the further step, and gives no range. By our own criterion the inhibitor stays where a lone molecule takes the layer's form within 100 s at 100 Pa, and then can't return to the gas within a second. A form that loses an H to a metal, or an acidic one to a bare metallic nitride's N or a metal's adsorbed O (whose hop to the metal is assumed), stays instead unless it's over 0.2 eV uphill in free energy, with that H adsorbed or gone as H₂ at 0.1 Pa, and always where we lack the H's energy. The layer is then taken to be complete, unless heat removes one of its molecules, or takes one over the top of a scission on a metal (other than a β hydrogen's), within a second, which may only thin it, and the precursor then has no rate. Nor has it where a form that wouldn't last crosses such a top, or loses one of two fragments other than H, sooner than it returns to the gas. Otherwise, where no form stays the surface is taken to be clean, though a few molecules may still break there, and where only another form does, whose layer wasn't calculated, the precursor has no rate. A layer is full by our own cut-off on what a further molecule gains, and a missing molecule's site is as it was before the inhibitor came. Further bonds, cross-links and reactions of a molecule's leftover ligands are left out, and only a few sorts of loss were searched. A form that has given off a by-product is assumed not to return, though on a hydroxylated oxide it might, by taking a neighbouring OH's proton.", "the_inhibitor's_fate": {"Ru(0001)": {"r²SCAN+rVV10": ["thins or decomposes", "thins or decomposes", "thins or decomposes"], "rev-vdW-DF2": ["thins or decomposes", "thins or decomposes", "thins or decomposes"], "optB88-vdW": ["thins or decomposes", "thins or decomposes", "thins or decomposes"]}, "SiOCH": {"r²SCAN+rVV10": ["reacts too slowly to stay", "reacts too slowly to stay", "reacts too slowly to stay"], "rev-vdW-DF2": ["reacts too slowly to stay", "reacts too slowly to stay", "reacts too slowly to stay"], "optB88-vdW": ["reacts too slowly to stay", "reacts too slowly to stay", "reacts too slowly to stay"], "HSE06-D3(BJ)": ["reacts too slowly to stay", "reacts too slowly to stay", "reacts too slowly to stay"], "ωB97M-V": ["reacts too slowly to stay", "reacts too slowly to stay", "reacts too slowly to stay"]}}, "log10_of_the_precursor's_uptake_on_Ru(0001)_over_that_on_SiOCH": {"without the inhibitor": {"r²SCAN+rVV10": ["18.8 to 22.8", 18.6, 15.6], "rev-vdW-DF2": ["19.1 to 22.0", 17.8, 15.0], "optB88-vdW": ["14.4 to 18.1", 14.7, 12.4], "spread": [4.7, 3.9, 3.2]}}, "at_250_C": {"the inhibitor": "By r²SCAN+rVV10, on Ru(0001) the inhibitor thins or decomposes, and on SiOCH it reacts too slowly to stay. On Ru(0001) heat breaks up a better-held molecule of the layer in very roughly 10^-6 s (C₆H₁₃S* → C₆H₁₃* + S*, +0.1 eV), though its fragments may rejoin. What that leaves can differ from the calculated gap.", "without the inhibitor": "By r²SCAN+rVV10, on Ru(0001) the precursor binds by 3.2 eV and stays, and is assumed to be taken up at every collision, which is an upper limit, as any barrier on its way in is left out. On Ru(0001) its bound state already has a bond far longer than in the gas, and so is partly reacted. On SiOCH the precursor is taken up by reacting (O–H* + Ru(EtCp)₂ → O–Ru(EtCp)* + EtCpH), at under 10^-10 s⁻¹. On SiOCH part of that reaction's way has no calculated top, so the rate may be too high. Its calculated uptake is at least tenfold faster on Ru(0001) by all 3 methods."}}, "run_times": {"about": "Measured hours of all the calculations that this pair draws on, most of which other records share. A card is a GPU.", "programs": ["dft", "dft", "PET-MAD-S 1.6.0", "dft-python", "simple-dftd3 1.7"], "r²SCAN+rVV10": {"core_hours": 2377.54, "card_hours": 0.3}, "rev-vdW-DF2": {"core_hours": 235.35}, "optB88-vdW": {"core_hours": 330.53}, "HSE06-D3(BJ)": {"core_hours": 0.95, "card_hours": 0.07}, "ωB97M-V": {"core_hours": 4.25, "card_hours": 0.15}, "searches, and other runs": {"core_hours": 832.23, "card_hours": 0.23}}}